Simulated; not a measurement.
{"formula": "Ag6TaNbS8", "space_group": "P-4m2", "property": "refractive index and optical absorption", "method": {"name": "r²SCAN+rVV10 by independent particles, moved to HSE06's gap, without excitons, local fields, phonons or spin–orbit coupling", "program": "dft", "known_error": "In our tests on 54 crystals with direct gaps over 1.2 eV, it missed the refractive index measured below the gap by 3% on average, while Abbe numbers were about a quarter too high, and absorption near the edge was often only half the measured."}, "notes": ["The onsets share the error of HSE06's gap. In our tests on nine compounds of Cu with an early transition metal, HSE06 was usually too wide, by 0.3 eV on average, and in two such oxides of Ag it was within 0.25.", "The remaining notes are on the crystal's structure and ground state.", "r²SCAN+rVV10 puts Cu's and Ag's filled d levels too high, so such a compound's gap is typically 0.6 to 1.1 eV too narrow, and can close."], "structure": {"cell": {"a": 8.489, "c": 6}, "sites": [["Ag", "1a", 0, 0, 0], ["Ag", "1b", 0.5, 0.5, 0], ["Ag", "4i", 0.2488, 0.2488, 0.5], ["Ta", "1c", 0.5, 0.5, 0.5], ["Nb", "1d", 0, 0, 0.5], ["S", "4j", 0.2253, 0, 0.2743], ["S", "4k", 0.2756, 0.5, 0.2762]], "relaxed_in": "r²SCAN+rVV10", "starting_structure": "a guess, made by putting other elements into another crystal's structure, and relaxing or resizing it with learned potentials"}, "values": {"refractive_index_at_long_wavelengths": 2.31, "electronic_permittivity": 5.32, "refractive_index_at_589_nm": 2.46, "birefringence_at_long_wavelengths": 0.001, "birefringence_at_589_nm": 0.001, "abbe_number": null, "onset_of_direct_absorption_at_1_per_μm_eV": 2.95, "onset_above_band_gap_eV": 0.34, "onset_of_direct_absorption_at_10_per_μm_eV": 3.36, "direct_absorption_at_589_nm_per_μm": 0, "efficiency_of_an_ideal_solar_cell_0.5_μm_thick_by_direct_absorption_percent": 5.5}, "ground_state": {"method": "r²SCAN+rVV10", "program": "dft", "energy_above_hull_meV_per_atom": 37, "magnetic_order": "none"}, "notes_on_the_results": {"notes": ["Every transition is moved up by 0.72 eV, which makes the least direct gap 2.66 eV, as in HSE06. The band gap in HSE06 is 2.61 eV, and without phonons nothing is absorbed between the two. The calculated cell is nearly 8 copies of a smaller one, whose bands it folds together, so the least direct gap here may be an indirect gap of that smaller cell.", "The transition across r²SCAN+rVV10's least direct gap, at Z in this cell's folded zone, is weak: its Kane energy 2|p|²/m is 0.06 eV, as a mean over polarisations (0.09 across c and 0.00 along c). That is summed over the 3 transitions within about 0.03 eV of the lowest. The first transition at that point whose mean Kane energy is 1 eV or more lies 1.43 eV higher.", "The polarisations' onsets lie close together: their spread, from where one reaches 1 per μm to where all do, is 0.02 eV.", "Up to 10 eV, the mean ε₂, smoothed by 0.1 eV, has 5 peaks, of which the lowest in energy and the most prominent are 7.2 at 4.3 eV, 7.5 at 5.1 eV, 5.1 at 8.1 eV and 5.3 at 9.2 eV.", "The mean index rises by 0.1519 from 656 to 486 nm, for an Abbe number of 9.6, which doesn't count, since the crystal absorbs at or near those wavelengths.", "Sunlight (AM1.5G) offers 4.9 mA/cm² above the band gap of 2.61 eV, of which a film 500 nm thick on a mirror, with no reflection at its front, absorbs 2.6 by direct transitions. With only the radiative loss of a perfect absorber with that gap, a film's efficiency would be 5.5%."]}, "run_times": {"this_property": ["HSE06 single point with band energies (16 atoms, 36 k-points, bands at 4 k-points): 30 s on 16 vCPUs (AMD EPYC).", "r²SCAN+rVV10 single point with independent-particle optics, 2 runs (16 atoms, 54 k-points): 55 s (1 k-point for the optics, 39 empty bands) and 10 min (88 empty bands, k·p interpolation between the k-points) on 4 vCPUs (AMD EPYC).", "Together these used 53 vCPU-minutes."]}}